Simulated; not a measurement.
{"formula": "Ba2CoCuN", "space_group": "P4/mmm", "property": "orbital make-up of the electronic states", "method": {"name": "r²SCAN, with Löwdin's projections of the states", "program": "our DFT code", "known_error": "In our tests on 61 crystals, our DFT code and VASP agreed within 0.05 eV on a centre and 1 point on a share nine times in ten, but another choice of orbitals often changes a share by 10 to 60% of itself, and typically moves a centre by 0.1 eV, or by 0.3 for an early metal's d and 0.7 for a metal's p."}, "notes": ["Our DFT code projects the states on free atoms' orbitals, made orthogonal by Löwdin's method, and our own script averages over energy, so counts and shares are approximate.", "A shell's centre is the mean energy of the middle 80% of its filled states, over all its element's atoms, and its marks are the means around their 10% and 90% points. Its count includes its share of the bonds, so a formally empty shell has one too.", "What a shell has below the lowest energy that is counted, as in the 2s bands of N, O and F, is left out, so its count can be short.", "Energies are from the Fermi level, and states are counted down to −12 eV, or −17 for Ba 5p. A shell may have gaps between its marks, so its centre is a mean and needn't be a level. Weight in a distant band can pull a mark far out, and the centre too.", "Densities of states are of both spins, and are converged to about 5%, except beside narrow peaks and in dips. Those at the Fermi level are averaged over about 0.1 eV, so beside a steep edge they take in its tail.", "The rest of the states lies in shells that aren't named, such as most elements' outer s, or in no orbital, as between the atoms. Most metals' empty p shells aren't projected on, so their neighbours' counts and shares take in part of that weight.", "The empty d shell of Ba is projected on for the shares, and not for the counts.", "The d shell of Ba is wide enough to take in part of the neighbours' states, so its weight at the Fermi level can be too high.", "These states are calculated without spin–orbit coupling, which would split Ba 5p.", "The remaining notes are on the crystal's structure and ground state.", "r²SCAN can give a metal moments that are too large, or that the real one lacks, and can choose the wrong order.", "r²SCAN puts the magnetic metals Cr, Fe and Co too low in energy beside many of their compounds, so this crystal's energy above the hull may be too high."], "structure": {"cell": {"a": 5.723, "c": 3.559}, "sites": [["Ba", "2e", 0, 0.5, 0.5], ["Co", "1a", 0, 0, 0], ["Cu", "1c", 0.5, 0.5, 0], ["N", "1b", 0, 0, 0.5]], "relaxed_in": "r²SCAN", "starting_structure": "a calculated one from the Alexandria database"}, "values": {"filled_shells": {"Ba 5p": {"electrons_per_atom": 6.0, "centre_eV": -13.87, "lower_mark_eV": -14.7, "upper_mark_eV": -13.2}, "Co 3d": {"electrons_per_atom": 7.6, "centre_eV": -2.38, "lower_mark_eV": -5.0, "upper_mark_eV": -1.0}, "Cu 3d": {"electrons_per_atom": 9.9, "centre_eV": -2.82, "lower_mark_eV": -3.0, "upper_mark_eV": -2.6}, "N 2p": {"electrons_per_atom": 4.5, "centre_eV": -3.9, "lower_mark_eV": -6.0, "upper_mark_eV": -1.9}}, "states_at_the_fermi_level_per_eV_per_atom": 0.46, "mean_states_per_eV_per_atom_in_ranges_from_the_fermi_level": {"−1.5 to 0 eV": 0.43, "−0.3 to 0 eV": 0.37, "0 to 0.3 eV": 0.54, "0 to 1.5 eV": 0.76}, "shares_at_the_fermi_level_percent": {"Ba 5d": 56, "Co 3d": 17, "N 2p": 3, "Cu 3d": 2, "the rest": 22}, "states_at_the_fermi_level_per_eV_per_atom_of_its_element": {"Ba 5d": 0.65, "Co 3d": 0.39, "Cu 3d": 0.04, "N 2p": 0.066}}, "ground_state": {"method": "r²SCAN", "program": "our DFT code", "energy_above_hull_meV_per_atom": 83, "magnetic_order": "antiferromagnetic"}, "notes_on_the_results": {"notes": ["Within 1.5 eV of the Fermi level the density of states, per eV and atom and averaged over about 0.1 eV, is highest (1.39) at −1.05 eV. It stays above half of that from −1.18 to −0.93 eV. Within 1.5 eV of the Fermi level it is lowest (0.13) at −1.30 eV."]}, "run_times": {"this_property": ["Our DFT code, r²SCAN single point with density of states, 2 runs (10 atoms, 180 k-points, 1,296-point k-mesh for the density of states, spin-polarised): 27 to 30 s each on 16 vCPUs (AMD EPYC).", "Of these, the runs added for the analysis of the shells (methods run: r²SCAN) used 8.0 vCPU-minutes.", "Of these, the runs added for the analysis of the Fermi level (methods run: r²SCAN) used 7.2 vCPU-minutes.", "A calculation may also rest on runs that weren't added for it."]}}